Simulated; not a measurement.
{"material": "amorphous Al₅₆Si₁₆Y₁₆B₁₂ oxide", "family": "silicate glasses and oxynitrides", "design": {"base": "Al", "second": "B", "second_percent": 12, "third": "Si", "third_percent": 16, "fourth": "Y", "fourth_percent": 16, "nitrogen": 0}, "nominal_atomic_percent": {"Al": 21.71, "B": 4.65, "O": 61.24, "Si": 6.2, "Y": 6.2}, "method": "One cell of this glass, which learned potentials quenched from the melt and DFT then relaxed. One cell's values scatter about the glass's. Springs kept the hot anions from pairing. So fast a quench leaves more disorder than a real glass has, and the composition may really crystallise or unmix. VASP then calculated the cells in r²SCAN+rVV10 at one k-point, without spin. A cell counts as relaxed if no force is over 0.15 eV/Å. A learned potential proposes how the ions follow a strain or a field, and directions in which it slides are pinned. That can leave one cell's modulus a fifth too high. The moduli are Voigt's averages, an upper bound. Neighbours are counted within 1.32 times the cation's usual distance to its three nearest anions, and their means are over the cations. The mean bond length averages each kind of bond's median. The formation energy is from the elements' crystals and molecules, whose runs had their own cutoff and k-meshes, with no correction. The electrons' responses are plain r²SCAN's. The spectrum is of independent electrons on a finer mesh, with the empty bands raised by HSE06's shift. Tauc's line is fitted where α is 30,000 to 200,000 per cm, and no gap is given where it ends well below the cells' lowest transitions. The index is at 633 nm, from ε∞ in a finite field, with that spectrum's dispersion.", "check_against_measurements": {"summary": "Against measurements on dense films and bulk glasses of oxides and oxynitrides, this method's mean error, and its root-mean-square error in a change, were: density 1% low and 5% (45 cases); Young's modulus 18% low and 21% (29 cases); index 1% high and 3% (34 cases); dielectric constant κ 3% low and 37% (76 cases); Tauc gap 13% low and 23% (31 cases, and 1 with no value). Over amorphous materials of all sorts, they were 1% high and 2% for 50 bond lengths, and 1% high and 13% for 53 coordination numbers. No formation energy or thermal conductivity was compared.", "properties": {"density": {"bar": "met", "least_change_taken_as_resolved": "12%"}, "Young's modulus": {"bar": "missed, with an error in a change of 21% (23% among films), against a bar of 11% and 64% for predicting no change", "least_change_taken_as_resolved": "26%"}, "refractive index": {"bar": "missed, with an error in a change of 4.1% among films, against a bar of 3.5% and 19% for predicting no change", "least_change_taken_as_resolved": "7%"}, "dielectric constant κ": {"bar": "missed, with an error in a change of 37% (45% among films), against a bar of 15% and 90% for predicting no change", "least_change_taken_as_resolved": "45%"}, "Tauc gap": {"bar": "missed, with an error in a change of 23%, against a bar of 9% and 39% for predicting no change", "least_change_taken_as_resolved": "26%"}, "mean bond length": {"bar": "missed, with an error in a change of 2.7% among films, against a bar of 2% and 22% for predicting no change", "least_change_taken_as_resolved": "4%"}, "mean coordination number": {"bar": "missed, with an error in a change of 13% (15% among films), against a bar of 10% and 69% for predicting no change", "least_change_taken_as_resolved": "17%"}}}, "atoms_in_the_cell": {"Al": 21, "B": 5, "O": 60, "Si": 6, "Y": 6}, "density_g_per_cm3": 3.345, "youngs_modulus_gpa": 119.802, "mean_coordination": 4.737, "mean_bond_length_angstrom": 1.886, "formation_energy_ev_per_atom": -3.203, "static_dielectric_constant": 8.806, "refractive_index": 1.686, "tauc_gap_ev": 6.245, "bulk_modulus_gpa": 96.136, "shear_modulus_gpa": 46.352, "electronic_dielectric_constant": 2.799, "hse06_gap_between_levels_at_gamma_ev": 5.665, "failures": [], "structure_from_the_learned_potential": {"cubic_cell_side_angstrom": 10.429, "positions_angstrom": {"Al": [[8.73, 6.754, 10.407], [9.892, 10.358, 2.638], [4.548, 0.837, 10.388], [6.586, 3.542, 2.328], [8.64, 7.69, 2.783], [6.183, 8.552, 4.283], [4.259, 4.24, 6.356], [10.03, 1.415, 10.137], [7.118, 0.326, 6.376], [5.093, 2.038, 7.44], [2.056, 0.208, 4.235], [2.346, 1.167, 8.291], [9.127, 4.916, 3.997], [3.341, 7.932, 3.182], [7.184, 0.673, 3.285], [2.035, 7.318, 5.287], [6.172, 6.861, 2.073], [4.358, 2.07, 4.038], [9.318, 2.828, 2.522], [8.517, 4.043, 10.262], [1.955, 1.684, 1.852]], "B": [[4.012, 3.47, 1.714], [3.953, 0.251, 6.079], [7.269, 1.839, 9.638], [0.044, 6.145, 1.556], [10.199, 1.378, 5.736]], "O": [[2.714, 5.618, 9.18], [5.195, 5.548, 5.805], [0.598, 6.301, 5.148], [6.302, 5.168, 1.74], [7.236, 7.226, 3.722], [7.199, 3.164, 9.287], [4.836, 3.787, 7.955], [8.49, 8.07, 9.253], [1.24, 0.091, 2.506], [8.906, 5.03, 5.78], [2.955, 8.323, 1.504], [9.644, 8.879, 3.393], [4.725, 6.795, 8.069], [7.694, 5.51, 9.631], [9.613, 7.333, 7.105], [10.316, 7.433, 0.828], [5.137, 0.277, 6.743], [3.923, 0.308, 4.672], [2.729, 0.421, 6.709], [0.523, 0.58, 5.011], [3.054, 0.768, 0.838], [0.277, 2.631, 6.291], [2.67, 3.399, 1.355], [5.0, 3.208, 0.838], [5.019, 9.504, 0.049], [9.687, 10.316, 0.808], [2.29, 8.817, 4.349], [2.483, 4.261, 5.958], [9.834, 3.152, 9.351], [4.261, 3.741, 3.051], [6.284, 1.162, 10.263], [9.751, 5.244, 0.492], [1.319, 5.624, 1.708], [7.688, 7.504, 1.226], [5.064, 8.057, 2.968], [8.898, 1.238, 6.103], [7.907, 3.793, 3.526], [7.101, 6.862, 7.195], [8.866, 1.252, 3.156], [4.588, 2.655, 5.697], [2.971, 6.451, 4.034], [1.007, 0.562, 9.304], [5.967, 1.942, 3.147], [0.317, 2.308, 1.226], [8.079, 3.043, 1.227], [5.289, 8.145, 5.731], [8.399, 1.081, 9.382], [6.867, 10.154, 4.729], [0.39, 4.93, 7.463], [4.024, 1.376, 8.81], [7.115, 9.81, 2.183], [1.941, 2.928, 8.244], [5.013, 6.933, 0.506], [2.975, 8.199, 9.46], [2.371, 7.303, 6.992], [6.824, 1.907, 7.15], [7.75, 9.422, 7.271], [0.003, 3.772, 3.549], [9.565, 6.161, 2.762], [2.55, 1.953, 3.552]], "Si": [[3.101, 6.942, 8.36], [1.352, 3.674, 6.952], [5.576, 6.862, 6.626], [4.082, 8.226, 0.303], [8.202, 7.962, 7.655], [10.082, 5.976, 6.401]], "Y": [[1.3, 4.312, 10.209], [7.466, 9.662, 0.151], [2.06, 4.533, 3.503], [5.531, 4.944, 9.772], [8.584, 3.099, 7.302], [1.214, 9.276, 0.458]]}}, "structure_relaxed_by_dft": {"cubic_cell_side_angstrom": 10.425, "positions_angstrom": {"Al": [[8.733, 6.754, 10.414], [9.898, 10.348, 2.639], [4.54, 0.821, 10.363], [6.578, 3.543, 2.329], [8.64, 7.687, 2.788], [6.175, 8.556, 4.284], [4.264, 4.234, 6.357], [10.029, 1.413, 10.127], [7.125, 0.334, 6.375], [5.086, 2.029, 7.439], [2.055, 0.209, 4.238], [2.33, 1.152, 8.275], [9.114, 4.911, 4.007], [3.336, 7.935, 3.179], [7.185, 0.674, 3.283], [2.036, 7.319, 5.284], [6.169, 6.863, 2.075], [4.36, 2.069, 4.038], [9.31, 2.826, 2.522], [8.518, 4.048, 10.26], [1.956, 1.68, 1.849]], "B": [[4.018, 3.467, 1.721], [3.962, 0.235, 6.07], [7.264, 1.842, 9.618], [0.05, 6.145, 1.569], [10.182, 1.387, 5.722]], "O": [[2.7, 5.615, 9.176], [5.231, 5.526, 5.812], [0.61, 6.285, 5.144], [6.297, 5.17, 1.749], [7.231, 7.233, 3.725], [7.205, 3.176, 9.283], [4.829, 3.777, 7.96], [8.503, 8.064, 9.254], [1.245, 0.093, 2.509], [8.901, 5.036, 5.791], [2.946, 8.323, 1.502], [9.63, 8.882, 3.41], [4.721, 6.784, 8.061], [7.697, 5.517, 9.628], [9.619, 7.353, 7.086], [10.316, 7.438, 0.843], [5.147, 0.268, 6.735], [3.925, 0.303, 4.659], [2.73, 0.407, 6.697], [0.521, 0.59, 5.009], [3.053, 0.77, 0.825], [0.261, 2.647, 6.285], [2.674, 3.391, 1.358], [5.012, 3.208, 0.846], [5.02, 9.496, 0.041], [9.684, 10.31, 0.81], [2.282, 8.816, 4.348], [2.488, 4.26, 5.966], [9.833, 3.154, 9.349], [4.264, 3.738, 3.061], [6.265, 1.16, 10.218], [9.75, 5.246, 0.493], [1.329, 5.62, 1.717], [7.687, 7.501, 1.233], [5.06, 8.059, 2.963], [8.876, 1.252, 6.085], [7.897, 3.783, 3.538], [7.108, 6.87, 7.202], [8.868, 1.247, 3.151], [4.587, 2.648, 5.699], [2.979, 6.453, 4.038], [0.995, 0.558, 9.289], [5.965, 1.938, 3.143], [0.318, 2.303, 1.223], [8.075, 3.05, 1.23], [5.284, 8.139, 5.731], [8.402, 1.083, 9.387], [6.866, 10.154, 4.727], [0.392, 4.938, 7.473], [4.01, 1.359, 8.788], [7.099, 9.823, 2.167], [1.938, 2.915, 8.24], [5.007, 6.924, 0.506], [2.979, 8.196, 9.452], [2.356, 7.305, 6.991], [6.821, 1.903, 7.169], [7.748, 9.433, 7.284], [10.421, 3.768, 3.552], [9.559, 6.154, 2.772], [2.552, 1.95, 3.549]], "Si": [[3.097, 6.938, 8.354], [1.347, 3.673, 6.956], [5.586, 6.856, 6.624], [4.079, 8.221, 0.306], [8.211, 7.972, 7.656], [10.088, 5.982, 6.404]], "Y": [[1.297, 4.301, 10.217], [7.46, 9.659, 0.137], [2.058, 4.532, 3.512], [5.539, 4.942, 9.769], [8.567, 3.119, 7.299], [1.205, 9.267, 0.436]]}}, "run_times": ["melt and quench on the learned potential PET-MAD-S 1.6 (with VASP's single points, to correct its pressure), 6 runs (98 to 103 atoms): 5,995 to 6,927 s each on 4 vCPUs (AMD EPYC).", "r²SCAN+rVV10 relaxation in VASP, 6 runs (98 to 103 atoms): 223 to 673 s each on 16 vCPUs (AMD EPYC).", "r²SCAN response to a field in VASP, 4 runs (98 atoms): 747 to 1,406 s each on 16 vCPUs (AMD EPYC).", "r²SCAN+rVV10 force constants in VASP, 4 runs (98 atoms): 347 to 778 s each on 16 vCPUs (AMD EPYC, Intel Xeon).", "r²SCAN+rVV10 elastic constants in VASP, 6 runs (98 to 103 atoms): 492 to 1,066 s each on 16 vCPUs (AMD EPYC, Intel Xeon).", "HSE06 levels in VASP, 4 runs (98 atoms): 121 to 234 s each on 16 vCPUs (AMD EPYC).", "r²SCAN optical spectrum in VASP, 4 runs (98 atoms): 351 to 839 s each on 16 vCPUs (AMD EPYC, Intel Xeon)."]}